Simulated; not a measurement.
{"material": "amorphous Ti₇₅Al₂₅", "nominal_atomic_percent": {"Al": 25, "Ti": 75}, "how_its_cells_were_made": "The learned potential PET-MAD-S 1.6 cooled 6 melts of about 99 atoms (starting temperature 1600 to 2100 K) at 18 to 190 K/ps, with its pressure corrected to DFT's, to 45% of their starting temperature, and then to 300 K in a few ps. VASP, in r²SCAN at one k-point, without spin, then relaxed each glass's atoms and volume at 0 K. So fast a quench leaves more disorder than a real glass has, and the composition may really crystallise or unmix.", "cell": "Number 5 of 5. One cell's values scatter about the glass's.", "atoms_in_the_cell": {"Al": 26, "Ti": 77}, "structure": {"method": "A learned potential's quench, relaxed in r²SCAN by VASP.", "cubic_cell_side_angstrom": 12.025, "positions_angstrom": {"Al": [[5.76, 2.95, 6.13], [11.31, 3.55, 7.12], [4.92, 9.89, 10.96], [11.17, 8.76, 4.96], [1.05, 4.79, 1.66], [10.97, 6.62, 9.1], [3.64, 4.54, 8.51], [8.4, 4.08, 2.78], [8.51, 0.52, 11.85], [7.41, 4.85, 5.25], [8.89, 8.32, 6.23], [2.2, 6.93, 5.31], [6.57, 10.28, 5.67], [7.02, 11.64, 3.46], [4.73, 6.1, 0.99], [8.19, 7.51, 0.99], [1.4, 0.84, 11.22], [10.28, 8.18, 2.32], [3.44, 2.05, 7.34], [11.64, 10.69, 11.7], [2.49, 11.53, 6.97], [1.46, 11.42, 1.59], [9.16, 5.98, 11.1], [1.19, 9.05, 6.83], [8.35, 1.78, 9.56], [6.06, 9.11, 8.51]], "Ti": [[0.8, 4.59, 9.2], [11.22, 10.57, 2.83], [6.38, 5.39, 7.83], [5.18, 4.57, 10.65], [1.02, 1.86, 8.68], [1.83, 4.48, 6.53], [7.52, 0.74, 6.77], [4.77, 10.18, 3.57], [7.11, 4.75, 0.53], [7.63, 4.47, 9.61], [8.42, 3.1, 7.24], [11.9, 11.26, 5.88], [2.29, 10.26, 11.21], [9.02, 10.31, 1.21], [0.02, 6.14, 11.55], [10.27, 8.39, 11.35], [4.14, 3.42, 1.03], [11.02, 3.11, 2.4], [7.14, 1.85, 1.75], [6.28, 11.23, 0.83], [5.19, 11.61, 7.61], [0.08, 0.93, 3.59], [5.66, 3.74, 3.34], [11.14, 0.94, 0.92], [5.78, 2.37, 8.77], [1.73, 9.2, 3.74], [0.65, 8.53, 10.06], [3.49, 9.71, 1.37], [4.41, 7.56, 3.78], [9.28, 10.93, 5.02], [1.91, 6.78, 8.19], [6.11, 2.13, 11.44], [10.27, 4.41, 4.84], [6.68, 6.36, 2.98], [3.25, 5.13, 3.26], [3.65, 0.19, 9.61], [0.6, 8.6, 1.04], [4.65, 1.1, 2.7], [7.75, 8.91, 3.47], [3.84, 0.45, 0.31], [2.43, 7.18, 1.73], [9.27, 6.61, 4.18], [10.33, 0.66, 7.86], [9.37, 0.69, 2.78], [10.21, 3.92, 9.56], [3.35, 2.66, 10.48], [7.68, 2.06, 4.44], [7.67, 9.43, 11.01], [6.37, 7.03, 10.74], [3.26, 2.69, 4.48], [0.43, 11.16, 8.98], [4.51, 5.39, 5.68], [10.75, 9.15, 7.9], [0.28, 3.33, 11.62], [10.17, 5.61, 1.57], [8.39, 7.67, 8.9], [9.17, 5.64, 7.16], [10.23, 1.62, 5.41], [5.84, 8.56, 1.33], [2.57, 5.14, 11.45], [3.28, 7.68, 10.94], [8.31, 10.48, 7.74], [3.17, 9.42, 8.81], [0.1, 6.58, 3.45], [1.1, 1.69, 5.96], [6.62, 11.74, 9.79], [4.86, 0.51, 5.3], [0.84, 3.86, 4.21], [9.66, 10.9, 9.96], [9.4, 3.18, 0.12], [4.44, 7.08, 7.87], [11.67, 6.43, 6.36], [10.92, 1.37, 10.34], [3.88, 9.21, 6.06], [6.45, 7.46, 5.86], [1.84, 2.17, 1.91], [2.52, 11.9, 4.06]]}}, "density": {"method": "The volume that VASP's r²SCAN gave after the learned potential's quench.", "known_error": "Against 31 measured amorphous metals it was 3% high on average, and its root-mean-square error in a change was 9%.", "g_per_cm3": 4.19}, "resistivity": {"method": "Calculated by the Kubo–Greenwood formula, in r²SCAN without spin, by our plane-wave PAW DFT code, at 500 eV on a shifted 3×3×3 mesh. The formula's delta function is broadened to a half-width of 0.1 eV at 1/e of its height. The conductivity is averaged over the axes. The structure is VASP's relaxed one, with no thermal motion, so the temperature enters only by the Fermi function. Spin–orbit coupling, localisation beyond the cell, and a real sample's impurities, voids and surfaces are left out.", "known_error": "It narrowly missed our bar on 93 measured amorphous metals with under 40% of Mn, Fe and Co. It was about 10% low on average, and the root-mean-square error of the logarithm was 26% (32% among films), against 53% for one constant. By a split made afterwards, the 71 that are based on transition metals give 21% against 28%, with 83% of clearly different pairs in the right order, where our bar is 85%. All ten that measure over 300 µΩ cm came out at 0.4 to 0.7 of that. Only one of the 93 held nitrogen, and none was a boride or phosphide of an early transition metal.", "cautions": ["Some of these results are doubtful; see the notes after them."], "at_300_k_microohm_cm": 219.0, "at_other_broadenings_microohm_cm": {"0.05 eV": 224.0, "0.2 eV": 209.0, "0.4 eV": 188.0}, "notes_on_the_results": {"cautions": ["In this cell, Bragg reflections are stronger than in most of our glasses, and such partial order can lower the resistivity.", "The ten checked alloys that were calculated at over 200 µΩ cm came out at 0.5 to 1.4 of their measured values, and mostly too low."]}}, "density_of_states": {"method": "Our sums over the same levels, in r²SCAN without spin, by our plane-wave PAW DFT code, each broadened by exp(−x²/s²) with s = 0.15 eV, and counting both spins.", "known_error": "It wasn't checked against measurements. A measured Sommerfeld coefficient is larger than the bare one, by the electrons' coupling to vibrations and spins.", "at_the_fermi_level_per_ev_and_atom": 0.94}, "run_times": ["r²SCAN ground state and Kubo–Greenwood sums in our DFT code (103 atoms): 224 s on 16 vCPUs (AMD EPYC)."]}